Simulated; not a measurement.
{"material": "Ti₃AlC₂ on AlN(10-10)", "family": "contacts to nitride semiconductors", "design": {"semiconductor": "AlN", "face": "(10-10)", "contact": "Ti3AlC2"}, "name": "Ti₃AlC₂ on AlN(10-10)", "semiconductor": "AlN", "semiconductor_face": "(10-10)", "contact": "Ti3AlC2", "contact_structure": "MAX phase", "contact_space_group": "P6_3/mmc", "spin": "none, so any magnetic order is left out", "terminating_element": null, "segregated_element": null, "method": "Periodic cells of alternating semiconductor and contact, each with two interfaces and its own orientation of the contact, which takes the strain. The learned potential PET-MAD chose each cell's endings and arrangement. Our DFT code then relaxed all but the semiconductor's middle in r²SCAN (PAW, 480 eV). A barrier joins r²SCAN's Fermi level to the bulk's HSE06 band edges through the electrostatic potential in that middle, with spin–orbit coupling in the valence edge. It and the interface energy are means of the cell's two interfaces. The interface energy is against the bulk semiconductor and the strained contact, whose strain energy is the learned potential's, at the chemical potentials given, which are in the middle of any range that is left free, and against the pure element for any added atoms. That with no reservoir has each cell at the potentials that favour it least, of those that the two crystals allow. A relaxation has settled once its forces are under 0.12 eV/Å and the next step promises under 0.03 eV, or once they are under 0.35 eV/Å and two steps have gained under 0.03 eV.", "check_against_measurements": {"summary": "This method failed its comparison with measurements on such contacts. Against published electron barriers of 13 contacts on GaN and AlN, it was 1.16 eV off (root mean square), though studies of n-type and p-type layers differ by more than that among themselves. Within one study, the difference between two contacts was 1.00 eV off, which is worse than the 0.42 eV of predicting none. AlGaN₂, BN, most compounds and interface energies are unchecked. That comparison came before the search was made to favour stoichiometric faces, and a rerun of most of its cases was still worse than predicting none. The calculated gaps of GaN and AlN are 3.15 and 5.61 eV, against a measured 3.43 (Liu et al., MRS Proceedings) and 6.02 (Physical Review B 82, 075208, 2010). So these values are this method's, and aren't known to be a real contact's.", "properties": {}}, "notes": ["with one cell, the barrier is that of the arrangement found, and another search could give a different one", "every interface is clean and at 0 K; the search lets the outer 3 to 4 Å of each crystal mix, which for a reactive metal can take up most or all of the contact, as that may be only 11 Å thick", "the search is short and can miss the lowest arrangement, and the barriers have no image lowering or band bending", "the k-mesh is shifted to leave out the zone's centre, so states at a band's very edge aren't sampled; a negative barrier means that the Fermi level lies in the band, and its size is rough", "VASP supplied the band edges' small steps from the k-mesh to the true extrema, and the spin–orbit shift", "in choosing the cells, any more or less N than a stoichiometric face has was priced at whichever end of the semiconductor's range of chemical potentials favours it least"], "electron_barrier_eV": 2.33, "hole_barrier_eV": 3.28, "hse06_band_gap_eV": 5.61, "interface_energy_J_per_m2": 0.77, "interface_energy_with_no_reservoir_J_per_m2": 2.46, "values_are": "means over the cells", "cells_without_a_result": 0, "barrier_standard_error_eV": 0.27, "barrier_standard_error_is": "from the 0.27 eV by which such a contact's cells usually scatter", "chemical_potentials_against_the_elements_eV": {"Al": -1.63, "N": -1.63, "Ti": -0.66, "C": -0.99}, "cells": [{"contact_face": "(0001)", "contact_strains_percent": [1.2, -6.4], "area_angstrom2": 30.9, "formula": "C16Al40N36Ti24", "electron_barrier_eV": 2.33, "hole_barrier_eV": 3.28, "interface_energy_J_per_m2": 0.77, "k_mesh": [6, 6, 1], "largest_force_eV_per_angstrom": 0.118, "relaxation_settled": true, "thickest_mixed_layer_angstrom": 0.0, "contact_atoms": 44, "contact_atoms_over_3.6_angstrom_from_the_semiconductors": 32, "structure_from_the_learned_potential": {"lattice_angstrom": [[3.106, 4.974, 0.0], [-3.106, 4.974, 0.0], [1.544, -2.486, 41.032]], "species": ["Ti", "Ti", "Ti", "Ti", "C", "C", "C", "C", "Ti", "Ti", "Ti", "Ti", "N", "N", "Al", "Al", "Al", "Al", "N", "N", "N", "N", "Al", "Al", "N", "N", "Al", "Al", "Al", "N", "Al", "N", "Al", "N", "Al", "N", "Al", "N", "Al", "N", "Al", "N", "Al", "N", "Al", "N", "Al", "N", "Al", "N", "Al", "N", "Al", "N", "Al", "N", "Al", "N", "Al", "N", "Al", "N", "Al", "N", "Al", "N", "Al", "N", "Al", "Al", "N", "N", "Al", "Al", "N", "N", "N", "N", "Al", "Al", "Al", "Al", "N", "N", "Ti", "Ti", "Ti", "Ti", "C", "C", "C", "C", "Ti", "Ti", "Ti", "Ti", "C", "C", "C", "C", "Ti", "Ti", "Ti", "Ti", "Al", "Al", "Al", "Al", "Ti", "Ti", "Ti", "Ti", "C", "C", "C", "C"], "cartesian_positions_angstrom": [[1.555, 7.379, -15.783], [-1.551, 7.379, -15.783], [0.002, 4.892, -15.782], [0.002, 9.865, -15.782], [0.001, 1.599, -14.483], [0.001, 6.572, -14.483], [-1.553, 4.059, -14.437], [1.553, 4.059, -14.437], [-1.553, 5.732, -13.411], [1.553, 5.732, -13.411], [0.0, 8.249, -13.273], [0.0, 3.276, -13.273], [-0.001, 3.066, -11.218], [-0.001, 8.039, -11.218], [0.0, 9.926, -11.14], [0.0, 4.952, -11.14], [1.552, 7.466, -10.327], [-1.554, 7.466, -10.327], [-1.554, 5.58, -10.308], [1.552, 5.58, -10.308], [-1.554, 3.08, -8.54], [1.552, 3.08, -8.54], [-1.554, 4.973, -8.485], [1.552, 4.973, -8.485], [-0.001, 0.597, -7.625], [-0.001, 5.571, -7.625], [-0.001, 2.496, -7.621], [-0.001, 7.469, -7.621], [0.0, 4.986, -5.813], [-0.0, 3.088, -5.841], [0.0, 0.012, -5.813], [-0.0, 8.062, -5.841], [-1.553, 2.501, -4.931], [1.553, 5.576, -4.931], [1.553, 2.501, -4.931], [-1.553, 5.576, -4.931], [1.553, 4.988, -3.138], [1.553, 3.089, -3.138], [-1.553, 4.988, -3.138], [-1.553, 3.089, -3.138], [0.0, 2.501, -2.242], [0.0, 0.602, -2.242], [0.0, 7.475, -2.242], [0.0, 5.576, -2.242], [0.0, 0.014, -0.448], [0.0, 8.062, -0.448], [0.0, 4.988, -0.448], [0.0, 3.089, -0.448], [1.553, 2.501, 0.448], [-1.553, 5.576, 0.448], [-1.553, 2.501, 0.448], [1.553, 5.576, 0.448], [-1.553, 4.988, 2.242], [-1.553, 3.089, 2.242], [1.553, 4.988, 2.242], [1.553, 3.089, 2.242], [0.0, 7.475, 3.138], [0.0, 5.576, 3.138], [0.0, 2.501, 3.138], [0.0, 0.602, 3.138], [0.0, 4.988, 4.931], [0.0, 3.089, 4.931], [0.0, 0.014, 4.931], [0.0, 8.062, 4.931], [-1.553, 2.5, 5.813], [1.553, 5.576, 5.841], [1.553, 2.5, 5.813], [-1.553, 5.576, 5.841], [1.554, 4.984, 7.62], [-1.552, 4.984, 7.62], [1.554, 3.086, 7.624], [-1.552, 3.086, 7.624], [0.001, 2.489, 8.485], [0.001, 7.462, 8.485], [0.0, 0.595, 8.541], [0.0, 5.568, 8.541], [0.001, 3.094, 10.308], [0.001, 8.067, 10.308], [0.001, 9.954, 10.325], [0.001, 4.98, 10.325], [1.554, 7.442, 11.141], [-1.551, 7.442, 11.141], [1.553, 5.553, 11.219], [-1.553, 5.553, 11.219], [1.552, 5.767, 13.272], [-1.554, 5.767, 13.272], [-0.002, 3.249, 13.41], [-0.002, 8.222, 13.41], [-0.001, 1.576, 14.434], [-0.001, 6.55, 14.434], [-1.554, 4.091, 14.479], [1.552, 4.091, 14.479], [-0.002, 4.9, 15.78], [-0.002, 9.873, 15.78], [1.551, 7.385, 15.78], [-1.555, 7.385, 15.78], [-0.001, 8.2, 17.093], [1.552, 5.717, 17.098], [-1.553, 5.717, 17.098], [-0.001, 3.227, 17.093], [-0.0, 6.519, 18.203], [1.552, 4.032, 18.206], [-1.554, 4.032, 18.206], [-0.0, 1.545, 18.203], [-1.559, 7.324, 20.515], [-0.006, 4.834, 20.515], [-0.006, 9.807, 20.515], [1.547, 7.324, 20.515], [-0.007, 6.514, 22.826], [1.546, 4.027, 22.824], [-1.56, 4.027, 22.824], [-0.007, 1.54, 22.826], [-0.007, 8.194, 23.935], [1.546, 5.711, 23.93], [-1.559, 5.711, 23.93], [-0.007, 3.22, 23.935]]}, "structure_relaxed_in_r2scan": {"lattice_angstrom": [[3.106, 4.974, 0.0], [-3.106, 4.974, 0.0], [1.55, -2.511, 41.046]], "species": ["Ti", "Ti", "Ti", "Ti", "C", "C", "C", "C", "Ti", "Ti", "Ti", "Ti", "N", "N", "Al", "Al", "Al", "Al", "N", "N", "N", "N", "Al", "Al", "N", "N", "Al", "Al", "Al", "N", "Al", "N", "Al", "N", "Al", "N", "Al", "N", "Al", "N", "Al", "N", "Al", "N", "Al", "N", "Al", "N", "Al", "N", "Al", "N", "Al", "N", "Al", "N", "Al", "N", "Al", "N", "Al", "N", "Al", "N", "Al", "N", "Al", "N", "Al", "Al", "N", "N", "Al", "Al", "N", "N", "N", "N", "Al", "Al", "Al", "Al", "N", "N", "Ti", "Ti", "Ti", "Ti", "C", "C", "C", "C", "Ti", "Ti", "Ti", "Ti", "C", "C", "C", "C", "Ti", "Ti", "Ti", "Ti", "Al", "Al", "Al", "Al", "Ti", "Ti", "Ti", "Ti", "C", "C", "C", "C"], "cartesian_positions_angstrom": [[1.553, 7.44, -15.808], [-1.552, 7.44, -15.808], [0.0, 4.944, -15.818], [0.0, 9.918, -15.818], [0.0, 1.651, -14.524], [0.0, 6.624, -14.524], [-1.552, 4.126, -14.477], [1.553, 4.126, -14.477], [-1.552, 5.799, -13.475], [1.553, 5.799, -13.475], [0.0, 8.29, -13.324], [0.0, 3.316, -13.324], [0.0, 3.063, -11.241], [0.0, 8.037, -11.241], [0.0, 9.941, -11.168], [0.0, 4.968, -11.168], [1.553, 7.466, -10.353], [-1.553, 7.466, -10.353], [-1.553, 5.581, -10.281], [1.553, 5.581, -10.281], [-1.553, 3.083, -8.534], [1.553, 3.083, -8.534], [-1.553, 4.977, -8.502], [1.553, 4.977, -8.502], [0.0, 0.598, -7.612], [0.0, 5.571, -7.612], [0.0, 2.497, -7.635], [0.0, 7.47, -7.635], [-0.0, 4.985, -5.826], [-0.0, 3.087, -5.831], [-0.0, 0.012, -5.826], [-0.0, 8.06, -5.831], [-1.553, 2.501, -4.931], [1.553, 5.576, -4.931], [1.553, 2.501, -4.931], [-1.553, 5.576, -4.931], [1.553, 4.988, -3.138], [1.553, 3.089, -3.138], [-1.553, 4.988, -3.138], [-1.553, 3.089, -3.138], [0.0, 2.501, -2.242], [0.0, 0.602, -2.242], [0.0, 7.475, -2.242], [0.0, 5.576, -2.242], [0.0, 0.014, -0.448], [0.0, 8.062, -0.448], [0.0, 4.988, -0.448], [0.0, 3.089, -0.448], [1.553, 2.501, 0.448], [-1.553, 5.576, 0.448], [-1.553, 2.501, 0.448], [1.553, 5.576, 0.448], [-1.553, 4.988, 2.242], [-1.553, 3.089, 2.242], [1.553, 4.988, 2.242], [1.553, 3.089, 2.242], [0.0, 7.475, 3.138], [0.0, 5.576, 3.138], [0.0, 2.501, 3.138], [0.0, 0.602, 3.138], [0.0, 4.988, 4.931], [0.0, 3.089, 4.931], [0.0, 0.014, 4.931], [0.0, 8.062, 4.931], [-1.553, 2.498, 5.825], [1.553, 5.572, 5.831], [1.553, 2.498, 5.825], [-1.553, 5.572, 5.831], [1.553, 4.981, 7.634], [-1.553, 4.981, 7.634], [1.553, 3.081, 7.612], [-1.553, 3.081, 7.612], [-0.0, 2.487, 8.501], [-0.0, 7.46, 8.501], [-0.0, 0.593, 8.533], [-0.0, 5.566, 8.533], [-0.001, 3.088, 10.281], [-0.001, 8.062, 10.281], [-0.001, 9.947, 10.351], [-0.001, 4.973, 10.351], [1.552, 7.447, 11.166], [-1.554, 7.447, 11.166], [1.552, 5.543, 11.238], [-1.554, 5.543, 11.238], [1.551, 5.788, 13.321], [-1.554, 5.788, 13.321], [-0.002, 3.298, 13.474], [-0.002, 8.271, 13.474], [-0.002, 1.624, 14.474], [-0.002, 6.597, 14.474], [-1.554, 4.123, 14.522], [1.551, 4.123, 14.522], [-0.002, 4.938, 15.805], [-0.002, 9.911, 15.805], [1.551, 7.415, 15.815], [-1.555, 7.415, 15.815], [-0.002, 8.241, 17.117], [1.551, 5.754, 17.11], [-1.555, 5.754, 17.11], [-0.002, 3.267, 17.117], [-0.002, 6.556, 18.219], [1.551, 4.069, 18.215], [-1.555, 4.07, 18.215], [-0.002, 1.582, 18.219], [-1.555, 7.3, 20.521], [-0.002, 4.82, 20.521], [-0.002, 9.793, 20.521], [1.551, 7.3, 20.521], [-0.002, 6.549, 22.824], [1.55, 4.063, 22.828], [-1.555, 4.063, 22.828], [-0.002, 1.576, 22.824], [-0.002, 8.234, 23.926], [1.55, 5.747, 23.932], [-1.555, 5.747, 23.932], [-0.002, 3.26, 23.926]]}}], "notes_on_the_results": {"notes": ["the search could add or remove atoms at the chemical potentials given, as if from a reservoir, and the interface energy includes what that gained; had the two crystals been their only source, with pure elements left over, the same cells would give 2.46 J/m², or less if those elements reacted in turn"]}, "run_times": ["structure search with the learned potential PET-MAD (116 atoms): 479 s on 16 vCPUs (Intel Xeon).", "r²SCAN relaxation in our DFT code (116 atoms): 182 s on 16 vCPUs (AMD EPYC).", "r²SCAN single point in our DFT code (116 atoms): 237 s on 16 vCPUs (AMD EPYC)."]}